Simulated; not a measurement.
{"formula": "Y6MoO12", "space_group": "R-3", "property": "point defect", "of": {"defect": "O vacancy", "site": ["O", "18f", 0.038, 0.1828, 0.8879]}, "method": {"name": "r²SCAN supercell at one k-point, searched from several starting structures in PBEsol, corrected for its size, and set against HSE06's band edges", "program": "VASP 6.6.1, with our DFT code for the band edges and the permittivity, and pydefect 0.10.1 for the correction", "known_error": "Seven anion vacancies' levels were 0.6 eV from measured ones on average; formation energies were 0.5 eV off for Schottky and Frenkel pairs, nearly all in halides, and a like calculation of neutral oxygen vacancies was 0.8 eV off."}, "notes": ["An element's sites are numbered in the order in which the structure lists them.", "The remaining notes are on the crystal's structure and ground state.", "The gap in r²SCAN is typically 20 to 30% too narrow, by our tests."], "caution": "Some of these results are doubtful; see the notes after them.", "values": {"stable_charges": null, "transition_levels": null, "formation_energy_with_fermi_level_at_valence_band_top_eV": null, "formation_energy_with_fermi_level_in_mid_gap_eV": null}, "structure": {"cell": {"a": 9.75, "c": 9.326}, "sites": [["Y", "18f", 0.0424, 0.2551, 0.6439], ["Mo", "3a", 0, 0, 0], ["O", "18f", 0.032, 0.2235, 0.4003], ["O", "18f", 0.038, 0.1828, 0.8879]], "relaxed_in": "r²SCAN", "starting_structure": "a calculated one from the Materials Cloud three-dimensional crystals database, as copied in the data set Massive Atomic Diversity"}, "ground_state": {"method": "r²SCAN", "program": "our DFT code", "energy_above_hull_meV_per_atom": 0, "magnetic_order": "none"}, "notes_on_the_results": {"notes": ["Charges from +2 to 0 were calculated, in a supercell of 76 atoms whose images lie 9.8 Å apart. There, at one mean-value k-point, away from Γ, VASP relaxed ten defect structures with PBEsol, and then, with r²SCAN, the best at each charge that the defect held. A relaxation stops, often at its first step in the second functional, once it is predicted to gain under 4 meV more in the first or 8 meV in the second, and that gain is counted. One that runs out of steps may have up to 50 meV left. The size correction (after Kumagai and Oba) uses a static permittivity of 18 to 32 by axis. Each of two sites of O had its own search through the charges. The numbers here are for the site O2, on which the defect costs least in PBEsol at a charge of +2.", "The band edges are HSE06's, by our DFT code, 3.6 eV apart. Aligned by the mean electrostatic potential, HSE06's valence-band top lies 0.75 eV below r²SCAN's, and its conduction-band bottom 0.26 eV above r²SCAN's, whose gap is 2.64 eV with the supercell's settings. Unless it is said below, a deep level stays put while those edges move, so its depth changes by that edge's shift.", "The defect's levels aren't settled, since at a charge of +1 a run didn't finish or didn't settle.", "The study goes on without counting those runs of the defect, so none of the numbers below is settled. As the Fermi level rises through the gap, the defect's charge goes from +2 to +1, then 0. (+2/+1) lies 2.46 eV above the valence-band top and 1.19 eV below the conduction-band bottom: its electron traps itself on a single Mo (one with 5 O neighbours). That comes from the closed shell's own orbital, counted from the band edge, which avoids the self-interaction that spreads such a carrier. This level moves with that edge, so HSE06's shift is no part of its depth. (+1/0) isn't settled: at a charge of 0, a further electron may well be held like the one before it, but this method can't show by how much. It isn't known whether the defect can turn negative.", "At a charge of +2, its nearest Mo (at first 1.93 Å away) moves about 0.3 Å outwards. At a charge of +1 the defect has the trapped electron. 69% of its orbital is on one Mo, with 6% on one O nearby. The Mo's 5 bonds to O, of 1.77 to 1.91 Å, lengthen by between 0.02 and 0.10 Å.", "Formation energy, not settled: −0.35 eV with the Fermi level in mid-gap (−4.00 eV at the valence-band top and 2.02 eV or less at the conduction-band bottom), under the conditions of growth that favour the defect most, with a chemical potential, counted from the element at 0 K, of −2.55 eV for O, in equilibrium with solid Y₂O₃ from the Materials Project and solid Y₅Mo₂O₁₂ from the Materials Project. Under the conditions that favour it least, it costs 1.45 eV more. Where the energy is below zero, the defect would form until it had moved the Fermi level.", "At a charge of +1 the defect can capture a hole from the valence-band top, which frees 2.46 eV. Its luminescence isn't settled, since its levels aren't, so these numbers are only for information. The atoms then move, by 1.8 amu^½ Å in mass-weighted distance, and give 0.88 eV to phonons, so the emission peaks at 1.58 eV. Of that relaxation, 0.29 eV is the correction for the cell's size, mostly for the ions' polarisation beyond it. The motion and its forces are only those within the cell. By the forces that set off that motion, the phonons' mean energy is 71 meV, and so the Huang–Rhys factor is 12. That makes the band 0.59 eV wide at half its height in the cold, and 0.63 eV at 300 K. The two states' parabolas cross 0.71 eV up, which is the classical barrier to capture without light. Any error in HSE06's gap passes into these energies.", "At a charge of +1 at least one starting structure didn't settle, or rearranged the whole cell, and is left out.", "The levels on the other site are only for information, and are from r²SCAN's energies, counted from HSE06's valence-band top. On O1 it costs 0.25 eV more in mid-gap, and has (+2/+1) at 2.83 eV; (+1/0) not settled. So a lower state on another site may have been missed.", "These further numbers aren't settled. A state at a charge of 0 isn't counted, since this method can't put a further, loosely held electron on the same footing as the trapped first one. If it is counted, then by r²SCAN's own states, at +2, +1 and 0, without the trapped one, (+1/0) lies 0.55 eV inside the conduction band. A carrier in a wide orbital is counted from its band edge there, and moves with it from r²SCAN to HSE06. The energy of so spread an electron depends on the cell. At its one k-point, the perfect crystal's lowest empty level lies 0.01 eV above the conduction-band bottom."]}, "run_times": {"this_property": ["Our DFT code, r²SCAN single point (19 atoms, 54 k-points): 7 s on 4 vCPUs (Intel Xeon 6975P-C).", "Our DFT code, HSE06 single point with band energies (19 atoms, 54 k-points, bands at 5 k-points): 1.8 min on 16 vCPUs (AMD EPYC).", "Our DFT code, r²SCAN single point with band energies (19 atoms, 100 k-points, bands at 4 k-points): 10 s on 4 vCPUs (Intel Xeon Platinum 8488C).", "Our DFT code, r²SCAN DFPT Γ-point phonons, permittivity and Born charges with their ground state (19 atoms, 81 k-points, further k-points of its own for the field's response): 40 s on 16 vCPUs (AMD EPYC).", "pydefect, finite-size charge corrections, 14 runs: 2 to 3 s each on 4 vCPUs, summing to 31 s.", "Its runs, timed or not, include those on the perfect crystal, and any on an element, but not those behind its hull of competing phases."]}}